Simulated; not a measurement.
{"material": "amorphous SiO₂/largely crystalline HfO₂ with an oxide layer of 50% Ba and 50% V", "family": "dipole layers between amorphous silica and largely crystalline hafnia", "design": {"dopant": "Ba", "codopant": "V", "share": 50}, "added_cations_1e14_per_cm2": {"Ba": 3.63, "V": 3.63}, "method": "Learned potentials made this structure. NEP89 quenched the two films, and PET-MAD relaxed them, and then, with every mass set to 25 u, melted the middle of the stack at 5000 K, held it at 3200 K for 4.5 ps, cooled it to 1400 K in 9 ps and then to 100 K, and relaxed it. r²SCAN at 500 eV (PAW, Γ point, dipole correction) then relaxed it for up to 12 steps, towards 0.12 eV/Å. Atoms tagged 0 stayed where the potentials put them, and those tagged 2 moved as one body. The undoped stacks' and crystalline oxides' values were calculated beforehand in the DFT code, with the same PAW files. A threshold shift is the vacuum step of a blank, which is the same stack with a layer of HfO₂, less this stack's.", "check_against_measurements": "This method missed its check: for six elements, differences between mean shifts were 0.32 V off, where 0.25 was allowed and predicting no change gives 0.44. That supports a large change's direction, and not its size. The other quantities are unchecked. No measured shift was compared for Ba. No measured shift was compared for V.", "limits": "There is no silicon channel, gate metal or fixed charge, and the layer was put at the interface by hand. The potentials have no explicit long-range electrostatics. PET-MAD's energies favour large dipoles more than r²SCAN's do, so it probably exaggerates differences between layers. The slab's free faces can set its gap. The melt's height is fixed by an assumed volume for each oxide, which the added thickness mostly repeats.", "note": "This is one small glass. Its step scatters from glass to glass by 0.6 to 1.2 V, depending on the layer, so only the mean of many is a prediction. A state's shares are as the DFT code divides it among the atoms, and another division would give other shares.", "zero_of_the_shifts": "The blank only adds HfO₂ to HfO₂, which should shift nothing, yet its vacuum step lies 0.26 ± 0.05 V from that of the stack with no layer, for an unknown cause. So the zero of these shifts is unsure by about that much, and those from the blank were mostly more negative than the measured ones.", "threshold_shift_of_all_cells_V": {"mean": -0.621, "standard_error": 0.083, "cells": 127, "mean_from_the_stack_with_no_layer": -0.362}, "r2SCAN": {"vacuum_step_hafnia_less_silica_eV": -1.34, "slab_gap_eV": 2.606, "highest_filled_state_shares": {"O": 0.93, "Si": 0.05, "Hf": 0.0, "Ba": 0.01, "V": 0.01}, "lowest_empty_state_shares": {"O": 0.28, "Si": 0.01, "Hf": 0.02, "Ba": 0.0, "V": 0.69}, "threshold_shift_V": -0.556, "largest_force_left_eV_per_angstrom": 0.993, "dopants": {"Ba": {"effective_coordination_number": 5.83, "oxygen_bond_angstrom": 2.73, "share_of_its_oxygens_on_Si": 0.53, "share_of_its_oxygens_on_Hf": 0.32}, "V": {"effective_coordination_number": 3.87, "oxygen_bond_angstrom": 1.721, "share_of_its_oxygens_on_Si": 0.25, "share_of_its_oxygens_on_Hf": 0.5}}, "Si_O_Si_bridges": 44, "oxygens_on_one_Si": 8, "O_O_bonds": 0}, "structure_from_the_learned_potentials": {"cell_angstrom": [10.5, 10.5, 30.0], "elements": "O O O O Si Si O Si Si Si Si O O Si O O O O Si O O O Si O O O Si Si O Si Si Si Si O O O O Si O O O Si O Si O O O O Si O O O O O O Si Si O Si O O O O O Si O O O O Si O O Hf O O O O O O O O O O O O O O Hf O Hf O Hf O O Hf O O O O O Hf Hf O Hf O O O O O Hf O Hf Hf Hf O Hf O Hf O Hf O O O O O O Hf Hf Hf O Hf O O O Hf Hf Hf O O O O Hf Hf O Ba Ba V O O O O O O O O Ba O O V V O Ba V O O O", "tags": "1110011010111111010010010010010001010111011110111000001101001110101001011121111211222112221122121211212122222221122212121212111222121121211211121111111111111111111111", "positions_angstrom": [[1.604, 4.425, 11.424], [0.798, 4.474, 14.217], [3.182, 3.865, 13.453], [1.158, 9.436, 7.39], [10.282, 9.322, 8.196], [6.964, 5.607, 12.081], [0.831, 8.603, 12.242], [3.871, 9.848, 6.704], [9.919, 5.459, 14.323], [7.702, 5.45, 6.656], [3.173, 0.576, 9.277], [3.261, 8.779, 12.917], [0.308, 6.44, 10.328], [9.505, 6.444, 11.343], [1.554, 8.314, 14.832], [8.468, 2.269, 12.582], [6.388, 6.367, 6.456], [7.139, 0.128, 13.387], [8.786, 3.986, 9.049], [4.925, 8.612, 6.534], [10.346, 4.158, 9.478], [4.45, 1.598, 9.026], [5.206, 7.167, 7.217], [9.44, 10.458, 12.037], [5.641, 7.363, 8.782], [8.546, 9.056, 5.616], [1.908, 7.987, 13.316], [4.771, 2.083, 7.512], [7.656, 3.997, 5.921], [1.121, 5.066, 9.972], [1.164, 9.407, 5.778], [3.706, 4.853, 8.112], [9.131, 0.048, 6.019], [4.605, 5.147, 9.468], [3.899, 6.18, 7.177], [8.044, 3.121, 10.203], [9.299, 10.493, 7.649], [7.282, 2.781, 11.568], [5.393, 9.579, 11.808], [5.813, 6.483, 11.376], [9.624, 7.906, 7.736], [10.089, 9.13, 11.373], [2.206, 6.405, 13.059], [5.789, 0.476, 12.513], [3.168, 10.356, 10.764], [0.422, 7.996, 5.37], [1.841, 1.375, 9.057], [3.792, 7.713, 10.547], [4.948, 6.651, 10.05], [3.931, 3.467, 7.281], [6.352, 2.299, 7.38], [4.395, 0.877, 6.469], [0.125, 0.099, 5.313], [2.744, 9.601, 5.519], [9.976, 5.782, 12.714], [8.65, 0.784, 13.255], [9.46, 7.758, 6.1], [8.976, 7.972, 11.429], [7.792, 2.586, 6.727], [8.871, 6.288, 5.88], [6.502, 4.046, 12.153], [6.237, 1.564, 11.404], [8.202, 5.596, 10.917], [8.246, 1.367, 5.737], [3.882, 9.07, 11.453], [8.867, 2.793, 7.938], [2.863, 1.885, 15.519], [2.251, 5.004, 8.811], [7.91, 5.144, 8.261], [1.924, 4.818, 13.043], [3.472, 9.816, 8.292], [10.453, 9.496, 9.823], [1.994, 2.486, 19.548], [10.318, 8.826, 18.901], [1.509, 9.518, 24.685], [5.512, 9.295, 20.024], [8.047, 7.737, 19.158], [7.753, 5.772, 17.193], [5.725, 6.159, 20.837], [6.751, 6.019, 24.687], [3.164, 9.444, 21.049], [4.66, 1.102, 13.507], [1.823, 7.767, 22.868], [9.567, 9.522, 24.635], [9.563, 6.027, 24.642], [8.622, 0.846, 18.787], [0.564, 2.593, 20.953], [5.604, 0.77, 24.256], [4.354, 4.277, 22.675], [8.196, 6.023, 23.165], [5.869, 1.525, 19.535], [4.404, 7.729, 20.46], [4.354, 0.77, 22.67], [7.079, 4.272, 22.872], [7.198, 5.9, 19.405], [7.078, 0.771, 22.871], [3.139, 5.916, 20.893], [4.31, 6.03, 24.633], [8.513, 6.037, 21.055], [4.946, 7.594, 15.836], [5.608, 4.271, 24.259], [4.584, 0.482, 20.539], [7.078, 7.771, 22.874], [4.517, 4.395, 20.576], [1.827, 0.77, 22.868], [9.606, 0.771, 22.681], [9.565, 2.521, 24.636], [6.752, 9.521, 24.687], [1.824, 4.274, 22.862], [2.942, 9.519, 23.151], [4.31, 9.522, 24.625], [9.822, 0.738, 20.589], [1.723, 9.578, 19.349], [0.361, 0.769, 24.262], [9.605, 4.274, 22.682], [5.603, 7.77, 24.26], [0.736, 0.951, 19.002], [0.362, 4.27, 24.263], [0.457, 6.223, 20.216], [0.359, 7.768, 24.266], [0.574, 9.608, 21.028], [1.508, 6.016, 24.686], [8.502, 9.624, 21.03], [1.508, 2.523, 24.679], [8.61, 4.337, 19.168], [3.261, 4.129, 19.034], [7.464, 2.55, 19.137], [2.944, 6.021, 23.154], [8.194, 9.521, 23.164], [4.311, 2.522, 24.624], [10.01, 4.406, 20.536], [6.752, 2.521, 24.683], [6.835, 9.603, 16.942], [3.206, 0.664, 19.048], [8.196, 2.521, 23.162], [9.635, 7.921, 20.569], [2.943, 2.522, 23.15], [3.446, 2.513, 21.032], [8.429, 2.418, 20.966], [9.606, 7.768, 22.681], [0.812, 4.044, 18.839], [2.019, 5.84, 18.848], [8.347, 9.435, 18.092], [4.353, 7.77, 22.672], [0.455, 1.866, 10.877], [7.623, 8.248, 14.81], [0.626, 8.174, 16.409], [9.933, 6.822, 15.108], [1.676, 9.325, 17.158], [0.854, 6.803, 17.362], [9.554, 8.987, 16.492], [8.852, 4.382, 15.006], [7.553, 3.057, 17.024], [6.104, 4.103, 19.394], [5.38, 6.686, 18.392], [4.379, 10.104, 16.693], [7.388, 6.189, 13.467], [1.866, 1.542, 13.119], [4.835, 6.241, 16.786], [7.44, 4.522, 16.172], [3.237, 5.847, 17.011], [0.05, 2.199, 16.145], [3.174, 2.11, 13.902], [5.737, 4.866, 15.898], [9.416, 0.752, 14.606], [2.828, 7.791, 19.113]]}, "structure_after_r2SCAN": {"cell_angstrom": [10.5, 10.5, 30.0], "elements": "O O O O Si Si O Si Si Si Si O O Si O O O O Si O O O Si O O O Si Si O Si Si Si Si O O O O Si O O O Si O Si O O O O Si O O O O O O Si Si O Si O O O O O Si O O O O Si O O Hf O O O O O O O O O O O O O O Hf O Hf O Hf O O Hf O O O O O Hf Hf O Hf O O O O O Hf O Hf Hf Hf O Hf O Hf O Hf O O O O O O Hf Hf Hf O Hf O O O Hf Hf Hf O O O O Hf Hf O Ba Ba V O O O O O O O O Ba O O V V O Ba V O O O", "tags": "1110011010111111010010010010010001010111011110111000001101001110101001011121111211222112221122121211212122222221122212121212111222121121211211121111111111111111111111", "positions_angstrom": [[1.794, 4.493, 11.324], [1.095, 4.3, 13.966], [3.488, 3.821, 13.211], [1.158, 9.436, 7.39], [10.282, 9.322, 8.196], [7.055, 5.654, 12.063], [0.985, 8.574, 12.222], [3.871, 9.848, 6.704], [10.241, 5.253, 14.119], [7.702, 5.45, 6.656], [3.171, 0.574, 9.281], [3.423, 8.79, 12.906], [0.328, 6.475, 10.233], [9.55, 6.425, 11.287], [1.649, 8.448, 14.799], [8.551, 2.164, 12.583], [6.388, 6.367, 6.456], [7.252, -0.017, 13.308], [8.786, 3.986, 9.049], [4.925, 8.612, 6.534], [10.354, 4.144, 9.514], [4.45, 1.598, 9.026], [5.206, 7.167, 7.217], [9.594, 10.443, 11.955], [5.641, 7.363, 8.782], [8.546, 9.056, 5.616], [2.068, 8.001, 13.323], [4.771, 2.083, 7.512], [7.656, 3.997, 5.921], [1.126, 5.093, 9.938], [1.164, 9.407, 5.778], [3.706, 4.853, 8.112], [9.131, 0.048, 6.019], [4.62, 5.13, 9.448], [3.899, 6.18, 7.177], [8.099, 3.129, 10.233], [9.299, 10.493, 7.649], [7.38, 2.776, 11.612], [5.492, 9.56, 11.621], [5.794, 6.392, 11.38], [9.624, 7.906, 7.736], [10.241, 9.093, 11.341], [2.406, 6.417, 13.081], [5.928, 0.386, 12.416], [3.194, 10.354, 10.772], [0.422, 7.996, 5.37], [1.828, 1.377, 9.135], [3.807, 7.696, 10.53], [4.965, 6.626, 10.046], [3.931, 3.467, 7.281], [6.352, 2.299, 7.38], [4.395, 0.877, 6.469], [0.125, 0.099, 5.313], [2.744, 9.601, 5.519], [10.119, 5.61, 12.525], [8.749, 0.659, 13.192], [9.46, 7.758, 6.1], [9.109, 7.967, 11.475], [7.792, 2.586, 6.727], [8.871, 6.288, 5.88], [6.684, 4.066, 12.237], [6.327, 1.568, 11.405], [8.22, 5.653, 10.821], [8.246, 1.367, 5.737], [3.958, 9.065, 11.405], [8.867, 2.793, 7.938], [3.442, 2.074, 15.543], [2.251, 5.004, 8.811], [7.91, 5.144, 8.261], [2.217, 4.817, 12.907], [3.472, 9.816, 8.292], [10.56, 9.447, 9.795], [3.139, 2.452, 19.172], [11.687, 8.532, 18.607], [2.698, 9.466, 24.352], [6.8, 9.244, 19.69], [9.185, 7.619, 18.837], [8.322, 5.561, 16.886], [6.883, 6.086, 20.576], [7.941, 5.968, 24.354], [4.386, 9.376, 20.7], [4.823, 0.969, 13.461], [3.013, 7.716, 22.535], [10.756, 9.471, 24.302], [10.752, 5.975, 24.309], [9.715, 0.81, 18.518], [1.78, 2.512, 20.622], [6.793, 0.718, 23.923], [5.543, 4.225, 22.342], [9.385, 5.972, 22.832], [7.252, 1.41, 19.654], [5.579, 7.648, 20.08], [5.543, 0.718, 22.336], [8.269, 4.22, 22.539], [8.278, 5.816, 19.088], [8.268, 0.72, 22.538], [4.294, 5.924, 20.58], [5.499, 5.978, 24.3], [9.652, 5.939, 20.721], [5.975, 7.45, 15.64], [6.797, 4.22, 23.926], [5.712, 0.451, 20.202], [8.267, 7.72, 22.541], [5.62, 4.366, 20.266], [3.016, 0.718, 22.534], [10.795, 0.72, 22.348], [10.755, 2.47, 24.303], [7.942, 9.47, 24.354], [3.014, 4.222, 22.529], [4.131, 9.468, 22.818], [5.5, 9.471, 24.291], [10.996, 0.72, 20.248], [2.911, 9.519, 19.055], [1.55, 0.718, 23.929], [10.794, 4.222, 22.349], [6.793, 7.719, 23.927], [1.874, 0.879, 18.679], [1.551, 4.219, 23.93], [1.594, 6.136, 19.996], [1.548, 7.717, 23.933], [1.701, 9.582, 20.689], [2.697, 5.965, 24.353], [9.62, 9.572, 20.576], [2.698, 2.472, 24.346], [9.725, 4.302, 18.774], [4.367, 4.127, 18.719], [8.601, 2.541, 18.847], [4.134, 5.97, 22.821], [9.383, 9.47, 22.83], [5.5, 2.47, 24.29], [11.115, 4.293, 20.204], [7.942, 2.469, 24.35], [7.426, 9.71, 16.953], [4.408, 0.631, 18.669], [9.385, 2.469, 22.829], [10.781, 7.788, 20.224], [4.132, 2.471, 22.816], [4.617, 2.442, 20.658], [9.699, 2.474, 20.64], [10.796, 7.717, 22.348], [1.917, 4.011, 18.569], [3.075, 5.809, 18.568], [8.672, 9.52, 18.351], [5.542, 7.718, 22.338], [0.636, 1.955, 11.091], [8.46, 8.186, 14.875], [1.334, 8.237, 16.614], [10.322, 6.534, 14.991], [2.631, 9.384, 16.888], [1.753, 6.688, 17.079], [10.248, 9.071, 16.776], [9.081, 4.198, 14.606], [8.31, 2.761, 16.789], [7.188, 4.0, 19.113], [6.356, 6.628, 18.238], [5.117, 10.074, 16.006], [7.577, 6.353, 13.335], [2.069, 1.46, 13.415], [5.828, 6.125, 16.592], [7.993, 4.219, 15.951], [4.209, 5.881, 16.752], [0.771, 1.188, 16.128], [3.477, 2.141, 13.894], [6.313, 4.529, 15.713], [9.549, 0.505, 14.494], [3.954, 7.749, 18.776]]}, "run_times": ["melt and quench of 2 cells with the learned potential PET-MAD, 64 runs (166 atoms): 2,913 to 5,235 s each on 4 vCPUs (AMD EPYC, Intel Xeon).", "r²SCAN relaxation, 128 runs (166 atoms): 122 to 1,188 s each on 16 vCPUs (AMD EPYC, Intel Xeon).", "HSE06 single point, 4 runs (166 atoms): 581 to 1,053 s each on 16 vCPUs (AMD EPYC)."]}